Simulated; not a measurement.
{"formula": "AuRu2O3F6", "space_group": "Cm", "property": "refractive index and optical absorption", "method": {"name": "r²SCAN by independent particles, moved to HSE06's gap, without excitons, local fields, phonons or spin–orbit coupling", "program": "dft", "known_error": "We have no test on magnets, and in our tests on 54 other crystals with direct gaps over 1.2 eV, it missed the refractive index measured below the gap by 3% on average."}, "notes": ["Spin–orbit coupling, which is left out, may change the gap and this spectrum.", "The onsets share the error of HSE06's gap. In our one test on a magnet of a 4d or 5d metal HSE06's gap was about 2 eV wider than the measured one, and in 44 magnetic insulators of 3d metals it missed by 0.7 eV on average.", "Coordinates of k are in the reciprocal axes of the conventional cell.", "The remaining notes are on the crystal's structure and ground state.", "The magnetic orders were compared without spin–orbit coupling, which is strong on Ru, and can change which is lowest.", "r²SCAN can choose the wrong magnetic order, or give one to a crystal that really has none."], "caution": "Some of these results are doubtful; see the notes after them.", "values": {"refractive_index_at_long_wavelengths": 2.53, "electronic_permittivity": 6.42, "refractive_index_at_589_nm": 3.39, "refractive_index_at_589_nm_by_polarisation": {"nearly perpendicular to the ab plane": 2.87, "at 7° from a": 3.38, "along b": 3.85}, "birefringence_at_long_wavelengths": 0.41, "birefringence_at_589_nm": 0.979, "abbe_number": null, "onset_of_direct_absorption_at_1_per_μm_eV": 2.12, "onset_above_band_gap_eV": 0.23, "onset_of_direct_absorption_at_10_per_μm_eV": 2.23, "direct_absorption_at_589_nm_per_μm": 0, "efficiency_of_an_ideal_solar_cell_0.5_μm_thick_by_direct_absorption_percent": 17.3}, "structure": {"cell": {"a": 9.005, "b": 5.48, "c": 7.48, "beta": 109.15}, "sites": [["Au", "2a", 0, 0, 0], ["Ru", "2a", 0.3281, 0, 0.6588], ["Ru", "2a", 0.5997, 0, 0.4031], ["O", "2a", 0.4209, 0, 0.473], ["O", "4b", 0.1919, 0.25, 0.5664], ["F", "2a", 0.2821, 0, 0.888], ["F", "2a", 0.7653, 0, 0.303], ["F", "4b", 0.4957, 0.2395, 0.7939], ["F", "4b", 0.4966, 0.2423, 0.205]], "relaxed_in": "r²SCAN", "starting_structure": "a calculated one from the Alexandria database"}, "ground_state": {"method": "r²SCAN", "program": "dft", "energy_above_hull_meV_per_atom": 56, "magnetic_order": "ferrimagnetic"}, "notes_on_the_results": {"notes": ["Every transition is moved up by 1.37 eV, which makes the least direct gap 2.12 eV, as in HSE06. The band gap in HSE06 is 1.89 eV, and without a phonon or the flip of a spin nothing is absorbed between the two.", "The transition across r²SCAN's least direct gap, at a point near k = (0.97, 0.12, −0.47), is weak: its Kane energy 2|p|²/m is 0.16 eV, as a mean over polarisations. No transition at that point up to 3.0 eV higher has a mean Kane energy of 1 eV.", "Some polarisation reaches 1 per μm at 2.12 eV, and at 2.21 eV all of them do, a spread of 0.08 eV. The first polarisation lies nearly perpendicular to the bc plane and the last at 12° from c, 73° apart.", "Up to 9 eV, the mean ε₂, smoothed, has peaks of 12 at 2.8 eV and 4.2 at 4.7 eV.", "The mean index rises by 0.7356 from 656 to 486 nm, for an Abbe number of 3.3, which doesn't count, since the crystal absorbs at or near those wavelengths.", "Sunlight (AM1.5G) offers 17.1 mA/cm² above the band gap of 1.89 eV, of which a film 500 nm thick on a mirror, with no reflection at its front, absorbs 11.9 by direct transitions. With only the radiative loss of a perfect absorber with that gap, a film's efficiency would be 17.3%. That is as uncertain as the absorption near the edge.", "The shift exceeds the gap that it corrects, so the strength of the absorption near the edge is uncertain. Where that absorption is strong, the index is uncertain too, even at long wavelengths. In a magnet one shift for all transitions is crude, and those within an ion's own shell, which colour many such crystals, are missing. If p, d or f levels of Au form a band edge, spin–orbit coupling mixes them, which can brighten a weak or forbidden transition, though not one that parity forbids, and can shrink the spread between polarisations.", "The remaining notes are on the crystal's structure and ground state.", "The crystal's relaxation began in space group C2/m with 12 atoms in the primitive cell, and didn't keep that symmetry.", "Without a U, the gap in r²SCAN of a compound with moments on an open d shell can be several times too narrow."]}, "run_times": {"this_property": ["HSE06 single point with band energies (12 atoms, 48 k-points, bands at 8 k-points, spin-polarised): 71 s on 16 vCPUs (AMD EPYC).", "r²SCAN single point with independent-particle optics, 2 runs (12 atoms, 240 k-points, spin-polarised): 46 s (1 k-point for the optics, 27 empty bands) and 3.9 min (48 empty bands) on 16 vCPUs (AMD EPYC).", "Together these used 93 vCPU-minutes."]}}